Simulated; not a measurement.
{"formula": "CeNbGe3", "space_group": "P6_3/mmc", "property": "Bader charges", "method": {"name": "r²SCAN, with Bader's analysis of the density", "program": "our DFT code", "known_error": "In our tests on over 100 crystals, our DFT code's and VASP's mean charges of an element differed by 0.01 e in the median, and by about 0.3 e at most, in perchlorates, where our DFT code's match a calculation with all the electrons."}, "notes": ["A Bader charge is not an oxidation state: in a salt it's usually smaller, and in an alloy it also counts how the atoms share the space.", "Our own script averages the atoms' charges, and gives any maximum of the density on a bond between two like atoms of a non-metal or metalloid to those atoms.", "Electrons between the atoms, as in an electride, count as an atom's unless the density has a maximum there.", "The remaining notes are on the crystal's structure and ground state.", "r²SCAN leaves the 4f electron of trivalent Ce at the Fermi level, which can make an insulator a metal. A partly filled 4f shell has several states in r²SCAN, and a calculation can end in one that is up to 0.1 eV per atom above the lowest.", "r²SCAN can give a metal moments that are too large, or that the real one lacks, and can choose the wrong order."], "caution": "The crystal's structure or ground state is in some doubt; see the notes after the results.", "values": {"mean_charges_e": {"Ce": 1.52, "Nb": 0.84, "Ge": -0.79}, "mean_basin_volumes_Å3": {"Ce": 20.9, "Nb": 15.9, "Ge": 21.7}}, "structure": {"cell": {"a": 6.334, "c": 5.86}, "sites": [["Ce", "2c", "1/3", "2/3", 0.25], ["Nb", "2a", 0, 0, 0], ["Ge", "6h", 0.7992, 0.5984, 0.25]], "relaxed_in": "r²SCAN", "starting_structure": "a calculated one from the Alexandria database"}, "ground_state": {"method": "r²SCAN", "program": "our DFT code", "energy_above_hull_meV_per_atom": 0, "magnetic_order": "antiferromagnetic", "kind_of_order_is_decided_in_this_method": false}, "notes_on_the_results": {"notes": ["The remaining notes are on the crystal's structure and ground state.", "The magnetic order is undecided, since the lowest states are too close to rank with confidence."]}, "run_times": {"this_property": ["Our DFT code, r²SCAN single point with Bader charges (20 atoms, 320 k-points, spin-polarised): 94 s on 16 vCPUs (Intel Xeon)."]}}